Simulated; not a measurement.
{"formula": "EuTiO3", "space_group": "Pm-3m", "property": "Mössbauer parameters", "of": {"nucleus": "151Eu"}, "method": {"name": "r²SCAN", "program": "dft", "known_error": "In our tests its isomer shifts missed 26 measured ones by 1.3 mm/s on average, of a range of 14."}, "notes": ["The parameters are for atoms at rest. Velocities are for the γ ray of 21.54 keV.", "The isomer shift is against EuF₃, from the density at the nucleus by a straight line that is fitted to the measured shifts of 26 sites. It spreads the shifts of Eu(II) about half as widely again as they are measured. For Eu(III) it has held only in oxides and a fluoride. Beside Cl and Br, r²SCAN left that ion partly divalent, and its shift 4 mm/s too low.", "In a metal, Eu that is really trivalent or of intermediate valence can come out too nearly divalent, with a shift that is several mm/s too low.", "The remaining notes are on the crystal's structure and ground state.", "A real form can lie above another if it is made at high pressure or temperature. DFT can also misrank two forms, as r²SCAN puts rutile above anatase, and hcp Co above bcc.", "r²SCAN can make the volume of a compound of divalent Eu 5% too small.", "r²SCAN can choose the wrong magnetic order in a metal."], "caution": "The crystal's structure or ground state is in some doubt; see the notes after the results.", "structure": {"cell": {"a": 3.899}, "sites": [["Eu", "1a", 0, 0, 0], ["Ti", "1b", 0.5, 0.5, 0.5], ["O", "3c", 0, 0.5, 0.5]], "relaxed_in": "r²SCAN", "starting_structure": "a measured one from the Crystallography Open Database"}, "values": {"sites": {"Eu": {"isomer_shift_mm_per_s": -11.7, "quadrupole_coupling_mm_per_s": 0}}}, "measured": ["The measured isomer shift of its Eu atoms is −12.45 ± 0.05 mm/s, against EuF₃, between 90 and 325 K, by Mössbauer spectroscopy, on a powder (Bessas et al., arXiv:1310.7617, 2013)."], "ground_state": {"method": "r²SCAN", "program": "dft", "energy_above_hull_meV_per_atom": 15, "magnetic_order": "antiferromagnetic", "kind_of_order_is_decided_in_this_method": false}, "notes_on_the_results": {"notes": ["No hyperfine field is given, since in our tests at Eu and Gd its contact part was 3 to 8 times the whole measured field.", "The remaining notes are on the crystal's structure and ground state.", "The crystal lies 15 meV per atom above another structure of this formula, one built by analogy with a form of CaTiO₃, in space group Pnma.", "The magnetic order is undecided, since the lowest states are too close to rank with confidence.", "r²SCAN puts europium's filled 4f states too high, which often closes a gap. In that functional the crystal's electrons nearly fill whole bands, so the real one may well be a semiconductor."]}, "run_times": {"this_property": ["r²SCAN single point with electric field gradients, 2 runs (10 atoms, spin-polarised): 21 s (12×12×12 k-mesh) and 23 s (15×15×15 k-mesh) on 16 vCPUs (AMD EPYC)."]}}